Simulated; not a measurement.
{"material": "amorphous SiO₂/largely crystalline HfO₂ with an oxide layer of 50% Ac and 50% Zr", "family": "dipole layers between amorphous silica and largely crystalline hafnia", "design": {"dopant": "Zr", "codopant": "Ac", "share": 50}, "added_cations_1e14_per_cm2": {"Ac": 3.63, "Zr": 3.63}, "method": "Learned potentials made this structure. NEP89 quenched the two films, and PET-MAD relaxed them, and then, with every mass set to 25 u, melted the middle of the stack at 5000 K, held it at 3200 K for 4.5 ps, cooled it to 1400 K in 9 ps and then to 100 K, and relaxed it. r²SCAN at 500 eV (PAW, Γ point, dipole correction) then relaxed it for up to 12 steps, towards 0.12 eV/Å. Atoms tagged 0 stayed where the potentials put them, and those tagged 2 moved as one body. The undoped stacks' and crystalline oxides' values were calculated beforehand in the DFT code, with the same PAW files. A threshold shift is the vacuum step of a blank, which is the same stack with a layer of HfO₂, less this stack's.", "check_against_measurements": "This method missed its check: for six elements, differences between mean shifts were 0.32 V off, where 0.25 was allowed and predicting no change gives 0.44. That supports a large change's direction, and not its size. The other quantities are unchecked. No measured shift was compared for Ac. No measured shift was compared for Zr.", "limits": "There is no silicon channel, gate metal or fixed charge, and the layer was put at the interface by hand. The potentials have no explicit long-range electrostatics. PET-MAD's energies favour large dipoles more than r²SCAN's do, so it probably exaggerates differences between layers. The slab's free faces can set its gap. The melt's height is fixed by an assumed volume for each oxide, which the added thickness mostly repeats.", "note": "This is one small glass. Its step scatters from glass to glass by 0.6 to 1.2 V, depending on the layer, so only the mean of many is a prediction. A state's shares are as the DFT code divides it among the atoms, and another division would give other shares.", "zero_of_the_shifts": "The blank only adds HfO₂ to HfO₂, which should shift nothing, yet its vacuum step lies 0.26 ± 0.05 V from that of the stack with no layer, for an unknown cause. So the zero of these shifts is unsure by about that much, and those from the blank were mostly more negative than the measured ones.", "threshold_shift_of_all_cells_V": {"mean": -0.488, "standard_error": 0.071, "cells": 126, "mean_from_the_stack_with_no_layer": -0.225}, "r2SCAN": {"vacuum_step_hafnia_less_silica_eV": -1.617, "slab_gap_eV": 4.066, "highest_filled_state_shares": {"Si": 0.03, "O": 0.92, "Hf": 0.0, "Ac": 0.05, "Zr": 0.0}, "lowest_empty_state_shares": {"Si": 0.01, "O": 0.54, "Hf": 0.21, "Ac": 0.19, "Zr": 0.05}, "threshold_shift_V": 0.35, "largest_force_left_eV_per_angstrom": 0.083, "dopants": {"Ac": {"effective_coordination_number": 4.74, "oxygen_bond_angstrom": 2.478, "share_of_its_oxygens_on_Si": 0.67, "share_of_its_oxygens_on_Hf": 0.2}, "Zr": {"effective_coordination_number": 5.34, "oxygen_bond_angstrom": 2.076, "share_of_its_oxygens_on_Si": 0.63, "share_of_its_oxygens_on_Hf": 0.32}}, "Si_O_Si_bridges": 39, "oxygens_on_one_Si": 18, "O_O_bonds": 0}, "structure_from_the_learned_potentials": {"cell_angstrom": [10.5, 10.5, 30.0], "elements": "Si O Si O O O O O O Si O O Si O O O Si O O O Si O O O Si O O O O O Si O Si Si Si Si Si Si O O O O O Si Si O O O Si O O Si O Si Si O O Si O Si O O O O Si O O O O O Si O O O O Hf O O O O Hf O O Hf O Hf Hf O O O O O Hf O Hf O Hf O Hf Hf Hf O Hf O Hf O Hf O Hf O O Hf O O Hf O Hf O O O O O O Hf Hf Hf Hf O O O O Hf O O O O O O O O O Hf O O Ac Zr Zr O O O Ac Ac O O O O Ac O O O O Zr O Zr O O", "tags": "1101011001111011100000001111101011110001110010010010100110011011100100011222211212221212111121121112121222112221121122111211122112222222111122121111111111111111111111", "positions_angstrom": [[4.268, 9.168, 16.178], [8.177, 10.241, 16.033], [9.562, 9.841, 6.707], [0.468, 5.775, 10.904], [8.583, 8.67, 6.099], [10.423, 1.656, 11.875], [1.774, 0.62, 14.682], [3.155, 3.699, 8.263], [9.185, 4.072, 6.003], [4.097, 5.659, 11.696], [1.549, 0.187, 10.05], [10.366, 7.757, 12.447], [7.693, 7.579, 9.883], [2.905, 9.26, 7.995], [3.671, 9.151, 10.414], [6.117, 3.537, 10.223], [2.306, 9.308, 9.56], [1.441, 1.63, 7.698], [7.373, 2.01, 6.182], [2.531, 6.176, 7.712], [7.741, 3.559, 6.634], [5.068, 5.57, 7.992], [2.299, 7.861, 5.772], [6.284, 1.317, 8.454], [1.976, 9.593, 14.234], [1.267, 2.824, 9.996], [9.277, 7.775, 10.085], [5.66, 5.353, 11.999], [6.872, 8.606, 10.854], [8.574, 0.166, 7.724], [6.671, 9.334, 12.295], [7.752, 3.458, 8.289], [3.748, 8.773, 11.975], [7.0, 2.492, 9.334], [6.856, 4.736, 11.103], [7.515, 2.937, 15.529], [7.122, 0.737, 7.197], [2.515, 6.272, 6.095], [0.587, 4.054, 7.718], [2.406, 9.395, 12.683], [2.467, 1.853, 12.033], [3.626, 5.567, 10.133], [2.121, 0.061, 5.794], [1.067, 1.28, 6.129], [0.063, 7.368, 14.018], [4.037, 5.784, 5.618], [10.129, 0.573, 5.795], [1.312, 8.127, 10.056], [3.575, 5.255, 8.547], [0.416, 9.106, 7.219], [7.972, 3.947, 12.012], [7.108, 8.424, 6.798], [1.073, 6.124, 14.189], [5.492, 5.781, 6.432], [1.964, 9.177, 6.669], [5.054, 9.542, 12.562], [7.34, 0.302, 12.51], [1.657, 3.068, 8.434], [7.347, 8.009, 8.358], [1.324, 1.484, 10.979], [7.378, 6.002, 10.214], [6.373, 9.893, 6.639], [3.79, 7.178, 12.208], [3.306, 4.572, 12.565], [0.128, 7.329, 10.86], [0.985, 2.749, 5.42], [1.237, 5.369, 5.547], [8.052, 1.776, 10.303], [6.233, 7.219, 6.166], [6.572, 4.59, 6.106], [0.334, 4.105, 6.117], [7.251, 8.349, 13.422], [4.275, 0.223, 16.704], [2.35, 8.186, 22.759], [0.587, 3.253, 24.574], [4.099, 7.073, 23.046], [5.844, 5.666, 22.56], [0.658, 1.524, 20.867], [4.09, 4.269, 20.793], [7.603, 0.446, 24.511], [5.953, 0.194, 20.39], [4.095, 3.257, 24.573], [0.593, 0.444, 24.517], [4.093, 1.822, 23.048], [7.572, 4.266, 20.694], [0.599, 7.07, 23.053], [9.262, 5.421, 20.455], [7.591, 3.256, 24.57], [5.81, 7.054, 19.141], [5.825, 9.193, 15.673], [9.456, 9.338, 18.837], [4.162, 1.54, 20.898], [9.341, 4.405, 24.148], [8.903, 4.377, 18.56], [5.842, 5.488, 20.455], [2.337, 0.409, 22.563], [9.396, 0.22, 20.426], [0.529, 4.301, 20.39], [7.567, 2.907, 19.121], [2.341, 4.405, 24.148], [2.353, 0.168, 20.435], [5.843, 2.937, 22.753], [0.568, 8.108, 19.352], [4.091, 5.696, 24.514], [0.589, 1.819, 23.046], [4.105, 8.505, 24.574], [7.637, 8.107, 19.159], [9.329, 6.837, 18.992], [5.844, 4.406, 24.142], [7.598, 8.505, 24.572], [5.849, 8.189, 22.751], [3.919, 7.983, 19.161], [0.58, 6.784, 20.92], [9.342, 5.665, 22.567], [2.331, 5.4, 20.461], [6.048, 2.286, 15.211], [9.352, 9.658, 24.144], [9.352, 8.187, 22.759], [2.206, 9.268, 18.906], [2.259, 6.746, 18.95], [2.297, 3.507, 14.869], [0.604, 8.502, 24.58], [0.583, 9.512, 20.796], [4.137, 2.879, 19.358], [0.751, 2.79, 19.056], [7.594, 1.821, 23.042], [5.852, 9.655, 24.143], [5.78, 4.096, 18.867], [4.242, 9.563, 20.398], [5.846, 0.413, 22.56], [7.59, 5.698, 24.52], [7.599, 7.072, 23.047], [4.095, 0.446, 24.516], [2.34, 2.933, 22.762], [9.347, 0.412, 22.556], [2.335, 5.661, 22.564], [9.446, 1.69, 18.976], [7.622, 9.532, 20.68], [3.991, 6.773, 20.885], [5.799, 1.585, 18.778], [0.593, 5.694, 24.525], [2.35, 9.655, 24.148], [7.568, 1.589, 20.782], [9.341, 2.94, 22.754], [3.773, 2.138, 13.931], [6.334, 0.497, 16.902], [8.447, 1.932, 12.195], [7.623, 6.804, 20.879], [2.424, 1.59, 18.968], [6.41, 9.682, 18.466], [0.999, 4.289, 12.538], [2.247, 5.278, 16.365], [0.611, 8.806, 14.664], [7.841, 4.487, 15.796], [3.221, 8.905, 14.997], [7.734, 2.192, 17.029], [10.254, 1.215, 16.022], [7.679, 7.386, 17.093], [8.655, 2.332, 14.466], [2.585, 4.107, 18.74], [0.312, 6.173, 16.952], [7.716, 8.457, 15.327], [4.043, 7.92, 17.159], [8.94, 5.778, 16.977], [9.215, 7.078, 14.902], [0.545, 3.059, 17.109]]}, "structure_after_r2SCAN": {"cell_angstrom": [10.5, 10.5, 30.0], "elements": "Si O Si O O O O O O Si O O Si O O O Si O O O Si O O O Si O O O O O Si O Si Si Si Si Si Si O O O O O Si Si O O O Si O O Si O Si Si O O Si O Si O O O O Si O O O O O Si O O O O Hf O O O O Hf O O Hf O Hf Hf O O O O O Hf O Hf O Hf O Hf Hf Hf O Hf O Hf O Hf O Hf O O Hf O O Hf O Hf O O O O O O Hf Hf Hf Hf O O O O Hf O O O O O O O O O Hf O O Ac Zr Zr O O O Ac Ac O O O O Ac O O O O Zr O Zr O O", "tags": "1101011001111011100000001111101011110001110010010010100110011011100100011222211212221212111121121112121222112221121122111211122112222222111122121111111111111111111111", "positions_angstrom": [[4.674, 9.421, 15.98], [8.563, 10.536, 15.823], [9.562, 9.841, 6.707], [0.538, 5.768, 10.794], [8.583, 8.67, 6.099], [10.568, 1.574, 11.872], [2.128, 0.584, 14.614], [3.155, 3.699, 8.263], [9.185, 4.072, 6.003], [4.214, 5.644, 11.691], [1.678, 0.166, 10.036], [10.529, 7.8, 12.349], [7.82, 7.575, 9.838], [2.905, 9.26, 7.995], [3.848, 9.127, 10.325], [6.174, 3.524, 10.231], [2.43, 9.294, 9.562], [1.441, 1.63, 7.698], [7.373, 2.01, 6.182], [2.531, 6.176, 7.712], [7.741, 3.559, 6.634], [5.068, 5.57, 7.992], [2.299, 7.861, 5.772], [6.284, 1.317, 8.454], [2.305, 9.571, 14.151], [1.293, 2.802, 9.99], [9.408, 7.785, 9.975], [5.795, 5.381, 11.937], [7.058, 8.624, 10.821], [8.574, 0.166, 7.724], [6.873, 9.325, 12.266], [7.752, 3.458, 8.289], [3.964, 8.768, 11.887], [7.033, 2.471, 9.333], [6.975, 4.742, 11.042], [7.838, 3.212, 15.382], [7.122, 0.737, 7.197], [2.515, 6.272, 6.095], [0.587, 4.054, 7.718], [2.63, 9.406, 12.578], [2.638, 1.861, 11.943], [3.662, 5.524, 10.147], [2.121, 0.061, 5.794], [1.067, 1.28, 6.129], [0.314, 7.399, 13.896], [4.037, 5.784, 5.618], [10.129, 0.573, 5.795], [1.462, 8.103, 10.029], [3.575, 5.255, 8.547], [0.416, 9.106, 7.219], [8.105, 3.949, 11.913], [7.108, 8.424, 6.798], [1.248, 6.102, 14.044], [5.492, 5.781, 6.432], [1.964, 9.177, 6.669], [5.258, 9.547, 12.482], [7.54, 0.292, 12.533], [1.657, 3.068, 8.434], [7.347, 8.009, 8.358], [1.454, 1.454, 10.958], [7.511, 5.997, 10.15], [6.373, 9.893, 6.639], [3.967, 7.183, 12.166], [3.463, 4.582, 12.634], [0.243, 7.322, 10.771], [0.985, 2.749, 5.42], [1.237, 5.369, 5.547], [8.11, 1.749, 10.269], [6.233, 7.219, 6.166], [6.572, 4.59, 6.106], [0.334, 4.105, 6.117], [7.476, 8.324, 13.36], [4.639, 0.512, 16.383], [2.758, 8.378, 22.589], [0.995, 3.445, 24.404], [4.507, 7.264, 22.875], [6.252, 5.858, 22.39], [1.066, 1.727, 20.72], [4.495, 4.483, 20.643], [8.011, 0.638, 24.341], [6.353, 0.425, 20.188], [4.503, 3.449, 24.402], [1.001, 0.636, 24.346], [4.5, 2.013, 22.877], [7.976, 4.468, 20.562], [1.007, 7.262, 22.882], [9.639, 5.645, 20.28], [7.998, 3.447, 24.4], [6.213, 7.27, 19.0], [6.234, 9.472, 15.496], [9.845, 9.567, 18.677], [4.575, 1.759, 20.733], [9.749, 4.597, 23.977], [9.232, 4.653, 18.408], [6.25, 5.696, 20.293], [2.745, 0.601, 22.392], [9.79, 0.423, 20.243], [0.914, 4.526, 20.25], [7.977, 3.134, 18.948], [2.749, 4.596, 23.977], [2.754, 0.36, 20.254], [6.25, 3.129, 22.582], [0.959, 8.305, 19.142], [4.499, 5.888, 24.343], [0.997, 2.011, 22.875], [4.513, 8.696, 24.404], [8.014, 8.356, 18.999], [9.696, 7.078, 18.843], [6.252, 4.598, 23.971], [8.006, 8.697, 24.402], [6.257, 8.381, 22.58], [4.314, 8.2, 18.998], [0.992, 7.01, 20.739], [9.75, 5.857, 22.396], [2.737, 5.626, 20.285], [6.371, 2.522, 15.117], [9.76, 9.849, 23.973], [9.76, 8.379, 22.588], [2.603, 9.48, 18.729], [2.677, 6.954, 18.772], [2.04, 3.307, 14.671], [1.011, 8.694, 24.409], [0.986, 9.722, 20.599], [4.544, 3.102, 19.208], [1.161, 3.008, 18.966], [8.002, 2.013, 22.871], [6.26, 9.846, 23.972], [6.19, 4.321, 18.728], [4.641, 9.786, 20.225], [6.254, 0.604, 22.39], [7.998, 5.89, 24.349], [8.007, 7.264, 22.876], [4.503, 0.638, 24.345], [2.748, 3.125, 22.592], [9.755, 0.604, 22.385], [2.743, 5.853, 22.394], [9.852, 1.937, 18.838], [8.011, 9.75, 20.533], [4.395, 6.981, 20.731], [6.179, 1.828, 18.585], [1.001, 5.886, 24.354], [2.758, 9.847, 23.977], [7.958, 1.801, 20.609], [9.749, 3.131, 22.584], [3.934, 2.198, 13.84], [6.732, 0.783, 16.675], [8.6, 1.935, 12.141], [8.02, 7.017, 20.728], [2.825, 1.789, 18.807], [6.82, 9.956, 18.301], [1.064, 4.241, 12.423], [2.399, 5.227, 16.149], [0.967, 8.762, 14.568], [8.161, 4.758, 15.654], [3.625, 8.955, 14.854], [8.134, 2.461, 16.86], [10.721, 1.628, 15.737], [8.05, 7.675, 16.955], [8.935, 2.607, 14.277], [2.971, 4.304, 18.618], [0.672, 6.503, 16.831], [8.103, 8.713, 15.188], [4.555, 8.254, 17.054], [9.295, 6.064, 16.817], [9.48, 7.186, 14.808], [0.884, 3.461, 17.071]]}, "run_times": ["melt and quench of 2 cells with the learned potential PET-MAD, 64 runs (166 atoms): 3,029 to 5,940 s each on 4 vCPUs (AMD EPYC, Intel Xeon).", "r²SCAN relaxation, 128 runs (166 atoms): 300 to 3,095 s each on 16 vCPUs (AMD EPYC, Intel Xeon).", "HSE06 single point, 4 runs (166 atoms): 790 to 1,558 s each on 16 vCPUs (AMD EPYC, Intel Xeon)."]}